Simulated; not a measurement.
{"formula": "Zr2TaAu", "space_group": "Pmmm", "property": "relaxed structure and formation energy", "method": {"name": "r²SCAN", "program": "our DFT code", "known_error": "On alloys and other crystals with few anions or none in our tests, it missed measured formation enthalpies by 0.05 eV per atom and volumes by 1.5% on average. Its competing phases and elements may have used any of our builds. Put on one zero, their energies agreed within 0.13 meV per atom in nine of ten, but about one magnetic run in fifty ended in another state."}, "notes": ["The values with spin–orbit coupling rest on a further run, with no atom moved. All the others leave it out. In our tests on six compounds, our DFT code and VASP differed by 0.01 eV per atom on average in the coupling's effect on the formation energy.", "The hull is built from a list of measured and predicted phases of these elements, in the same method. Most of those were relaxed by a learned potential and then loosely by DFT, which in a few left the potential's cell as it was.", "In our tests the cohesive energies of 22 transition metals missed by 0.4 eV per atom on average, and a compound carries its elements' errors in proportion.", "The states at the Fermi level are averaged over about 0.1 eV.", "The formation energy is relative to ω-Zr (lower in r²SCAN than its usual form), bcc Ta and fcc Au.", "Our list of phases has no other structure of this formula, so none was compared."], "structure": {"cell": {"a": 3.243, "b": 3.561, "c": 6.95}, "sites": [["Zr", "2q", 0, 0, 0.2467], ["Ta", "1f", 0.5, 0.5, 0], ["Au", "1h", 0.5, 0.5, 0.5]], "relaxed_in": "r²SCAN", "before_relaxation": {"source": "a calculated one from the Alexandria database", "space_group": "Pmmm", "cell": {"a": 3.257, "b": 3.566, "c": 7.008}, "sites": [["Zr", "2q", 0, 0, 0.2453], ["Ta", "1f", 0.5, 0.5, 0], ["Au", "1h", 0.5, 0.5, 0.5]]}}, "values": {"formation_energy_eV_per_atom": -0.254, "energy_above_hull_meV_per_atom": 87, "cohesive_energy_eV_per_atom": 5.94, "band_gap_eV": 0.0, "states_at_fermi_level_per_eV_per_atom": 0.82, "unenhanced_sommerfeld_coefficient_mJ_per_K2_per_mol_of_atoms": 1.94, "density_g_per_cm3": 11.59, "volume_Å3_per_atom": 20.06, "magnetic_order": "none", "formation_energy_with_spin_orbit_eV_per_atom": -0.273, "band_gap_with_spin_orbit_eV": 0.0, "states_at_fermi_level_with_spin_orbit_per_eV_per_atom": 0.78, "dimensions_of_bonding": 3, "is_polar": false, "nearest_neighbours_Å": {"Zr–Ta": 2.96, "Zr–Au": 2.98}, "neighbours": {"Zr": "4 Ta at 2.96 Å, 4 Au at 2.98 Å and 6 Zr at 3.24 to 3.56 Å", "Ta": "8 Zr at 2.96 Å, 4 Ta (2 at 3.24 and 2 at 3.56 Å) and 2 Au at 3.47 Å", "Au": "8 Zr at 2.98 Å, 2 Au at 3.24 Å and 2 Ta at 3.47 Å"}, "lowest_mixture_of_other_formulas": [{"formula": "Zr2Au", "space_group": "I4/mmm", "share_of_atoms": 0.75, "formation_energy_eV_per_atom": -0.452, "structure_is_from": "the Materials Project"}, {"formula": "Ta", "space_group": "P-42_1m", "share_of_atoms": 0.25, "formation_energy_eV_per_atom": -0.01, "lies_below_the_elements_reference": true, "structure_is_from": "the Materials Project"}], "energy_above_that_mixture_meV_per_atom": 87}, "notes_on_the_results": {"notes": ["DFT reaches this structure both by itself and after a learned potential has taken the relaxation's first steps. No distortion of lower symmetry was looked for, except any that an order of spins or orbitals brings, so the crystal may be unstable against one.", "No lower state came from starting with parallel or opposed spins."]}, "run_times": {"relaxation_and_ground_state": ["The learned potential PET-MAD, first guess at the structure, which DFT may not use (4 atoms): 10 s on 4 vCPUs (Intel Xeon).", "Our DFT code, r²SCAN single point, 20 runs: from 6 s (4 atoms, 432 k-points, light settings) to 31 s (8 atoms, 216 k-points, spin-polarised, light settings) on 4 vCPUs (AMD EPYC), summing to 4.3 min.", "Our DFT code, r²SCAN relaxation, 2 runs (4 atoms): 10 s (180 k-points, 4 steps) and 19 s (448 k-points, 11 steps) on 4 vCPUs (AMD EPYC).", "Our DFT code, r²SCAN relaxation (4 atoms, 2,548 k-points, 7 steps): 24 s on 16 vCPUs (AMD EPYC).", "Our DFT code, r²SCAN single point with band energies (4 atoms, 512 k-points, bands at 446 k-points): 17 s on 4 vCPUs (AMD EPYC).", "Our DFT code, r²SCAN single point with density of states (4 atoms, 1,728 k-points): 18 s on 4 vCPUs (AMD EPYC).", "Our DFT code, r²SCAN+SOC single point with density of states (4 atoms, 1,728 k-points): 21 s on 16 vCPUs (AMD EPYC).", "Together these used 34 vCPU-minutes."]}}